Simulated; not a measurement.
{"formula": "AgGaSe2", "space_group": "I-42d", "property": "the elastic constants, and the bulk, shear and Young's moduli", "method": {"name": "small strains, starting from the crystal as relaxed in optB88-vdW", "program": "VASP 6.6.1", "run_in": "optB88-vdW", "as_run": ["VASP strained the relaxed crystal, in optB88-vdW."], "in_general": "The cell is strained slightly along each independent direction, its atoms are relaxed, and the elastic constants are read from the stresses, in the ground state's own method and magnetic order. The moduli are Hill's means for a dense polycrystal at 0 K. They say how a perfect crystal gives at first, and nothing of when it yields or breaks. Our DFT code, VASP or ABINIT gives the forces and stresses, and our own scripts fit the constants to them. Outside our DFT code they also relax the atoms, and they correct VASP's stress for its cutoff."}, "notes": ["VASP strained the relaxed crystal, in optB88-vdW."], "structure": {"cell": {"a": 6.044, "c": 11.206}, "sites": [["Ag", "4a", 0, 0, 0], ["Ga", "4b", 0, 0, 0.5], ["Se", "8d", 0.2779, 0.25, 0.125]], "relaxed_in": "optB88-vdW", "starting_structure": "a measured one from the Crystallography Open Database"}, "values": {"bulk_modulus_in_GPa": 53, "shear_modulus_in_GPa": 14, "Young's_modulus_in_GPa": 40}, "notes_on_the_results": {"notes": ["Elastic constants in GPa (atoms relaxed under strains of about 1%, x along a and y in the plane of a and b): C₁₁ = 68.8, C₁₂ = 46.6, C₁₃ = 45.8, C₃₃ = 60.7, C₄₄ = 16.1, C₆₆ = 24.7.", "A polycrystal, by Hill's mean: bulk modulus 52.6 GPa, shear modulus 14.5 GPa, Young's modulus 39.8 GPa, Poisson's ratio 0.37."]}, "run_times": {"this_calculation": ["The learned potential PET-OMat, finite-difference Hessian to precondition DFT's relaxation, 5 runs (8 atoms): 8 to 9 s each on 4 vCPUs (AMD EPYC), summing to 43 s.", "VASP, optB88-vdW relaxation in a fixed cell for the elastic constants, 5 runs (8 atoms, 11×11×11 k-mesh): from 3.9 min (2 steps) to 55 min (5 steps) on 16 vCPUs, summing to 2.0 h.", "VASP, optB88-vdW single point for the elastic constants (8 atoms, 11×11×11 k-mesh): 4.4 min on 16 vCPUs (Intel Xeon).", "Together these used 33 vCPU-hours."]}}